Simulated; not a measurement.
{"series": "A free film of brookite (Pbca) TiO2 with (100) faces, 6 layers of cations thick, at its crystal's own lattice, with both faces ended alike", "what_changes": "the ending", "about": "These values are gathered from the members' own records, and the series may have further members that aren't given here. A pair of members is compared in the methods that have both. The methods disagree on it if two put it in opposite orders, each by more than any stated margin, and it's otherwise too close to tell if one is within that margin. Signs are counted likewise. A percentage is null where the mean size is within the margin. Agreement between methods doesn't show that they're right.", "quantities": [{"quantity": "the film's gap, in eV", "methods_and_checks": [{"for": ["bare"], "about": "Single points, in VASP unless another code is named, on r²SCAN+rVV10 structures that the learned potential PET-MAD searched, at 0 K with static nuclei. One-shot HSE06 is HSE06's energy and levels on r²SCAN+rVV10's orbitals, without self-consistency. The crystals' ionisation energies in HSE06, one-shot or self-consistent, against 9 from photoemission on oxides and GaN: 7% off on average (our mark is 10%), and 3 are too large in size; the changes between them are 71% off (mark 50%), and 24 of 27 go the right way. This missed our marks. A search with twice the effort, from another seed, found a lower form, by over 0.02 J/m², in 0 of 40 bare films that keep their phase. The largest gain was 0.00 J/m², or 0% of their mean surface energy. The records give the forms so found, but a film with no such start may have missed as much. One-shot gaps are wider than self-consistent ones by 10% in TiO2, 32% in CeO2, and within 5% of them in our other compounds that had both."}, {"for": ["1 × (H2O taken up) on each face", "3 × (H2O taken up) on each face", "4 × (H2O taken up) on each face", "1 × (HF taken up) on each face", "3 × (HF taken up) on each face", "1 × (HCl taken up) on each face", "1 × (NH3 taken up) on each face", "1 × (O replaced by NH) on each face"], "about": "Single points, in VASP unless another code is named, on r²SCAN+rVV10 structures that the learned potential PET-MAD searched, at 0 K with static nuclei. One-shot HSE06 is HSE06's energy and levels on r²SCAN+rVV10's orbitals, without self-consistency. The crystals' ionisation energies in HSE06, one-shot or self-consistent, against 9 from photoemission on oxides and GaN: 7% off on average (our mark is 10%), and 3 are too large in size; the changes between them are 71% off (mark 50%), and 24 of 27 go the right way. This missed our marks. A search with twice the effort, from another seed, found a lower form, by over 0.02 J/m², in 3 of 34 films with an ending or moved ions that keep their phase. The largest gain was 0.09 J/m², or 8% of their mean surface energy. The records give the forms so found, but a film with no such start may have missed as much. With hydrogen on the faces, the levels depend on which of several nearly tied arrangements is lowest. In 33 of our first 94 watered films with several forms, those within 0.1 eV of each other differed by over 0.5 eV in the vacuum's step, and by up to 1.9 eV, or 30% of an ionisation energy. One-shot gaps are wider than self-consistent ones by 10% in TiO2, 32% in CeO2, and within 5% of them in our other compounds that had both."}, {"for": ["1 × (O replaced by 2 F) on each face", "1 × (O replaced by 2 Cl) on each face", "1 × (3 O replaced by 2 N) on each face", "1 × (O added as a peroxide) on each face"], "about": "Single points, in VASP unless another code is named, on r²SCAN+rVV10 structures that the learned potential PET-MAD searched, at 0 K with static nuclei. One-shot HSE06 is HSE06's energy and levels on r²SCAN+rVV10's orbitals, without self-consistency. The crystals' ionisation energies in HSE06, one-shot or self-consistent, against 9 from photoemission on oxides and GaN: 7% off on average (our mark is 10%), and 3 are too large in size; the changes between them are 71% off (mark 50%), and 24 of 27 go the right way. This missed our marks. A search with twice the effort, from another seed, found a lower form, by over 0.02 J/m², in 3 of 34 films with an ending or moved ions that keep their phase. The largest gain was 0.09 J/m², or 8% of their mean surface energy. The records give the forms so found, but a film with no such start may have missed as much. One-shot gaps are wider than self-consistent ones by 10% in TiO2, 32% in CeO2, and within 5% of them in our other compounds that had both."}], "members": [{"member": "bare", "r²SCAN+rVV10": 2.72, "one-shot HSE06": 4.27, "HSE06": 3.88}, {"member": "1 × (H2O taken up) on each face", "r²SCAN+rVV10": 2.71, "one-shot HSE06": 4.25, "HSE06": 3.86}, {"member": "3 × (H2O taken up) on each face", "note": "Some of its molecules are on no cation, and its levels depend on how those are turned, so they aren't compared."}, {"member": "4 × (H2O taken up) on each face", "note": "Some of its molecules are on no cation, and its levels depend on how those are turned, so they aren't compared."}, {"member": "1 × (HF taken up) on each face", "note": "It was cut through a plane of cations, which left at least one face grooved or stepped, with its outer plane only partly filled. Its layers here are equal groups of cations in order of their heights as cut, and one may span two planes. Its faces have since rearranged, and a cation has moved by 1.5 Å. It lies on another cut of the crystal than the one that breaks the fewest bonds, on which it ended higher or left its phase. Like films may lie on either cut, and a difference between them can be mainly due to that. The bare film that its change counts from lies on another cut of the crystal, so that change includes rearranging the film from one cut to the other. Its cut leaves two unlike faces.", "r²SCAN+rVV10": 2.93, "one-shot HSE06": 4.47, "HSE06": 4.09}, {"member": "3 × (HF taken up) on each face", "note": "It was cut through a plane of cations, which left at least one face grooved or stepped, with its outer plane only partly filled. Its layers here are equal groups of cations in order of their heights as cut, and one may span two planes. It lies on another cut of the crystal than the one that breaks the fewest bonds, on which it ended higher or left its phase. Like films may lie on either cut, and a difference between them can be mainly due to that. The bare film that its change counts from lies on another cut of the crystal, so that change includes rearranging the film from one cut to the other. Its cut leaves two unlike faces.", "r²SCAN+rVV10": 2.8, "one-shot HSE06": 4.35, "HSE06": 3.96}, {"member": "1 × (HCl taken up) on each face", "note": "It was cut through a plane of cations, which left at least one face grooved or stepped, with its outer plane only partly filled. Its layers here are equal groups of cations in order of their heights as cut, and one may span two planes. It lies on another cut of the crystal than the one that breaks the fewest bonds, on which it ended higher or left its phase. Like films may lie on either cut, and a difference between them can be mainly due to that. The bare film that its change counts from lies on another cut of the crystal, so that change includes rearranging the film from one cut to the other. Its cut leaves two unlike faces.", "r²SCAN+rVV10": 2.91, "one-shot HSE06": 4.47, "HSE06": 4.06}, {"member": "1 × (NH3 taken up) on each face", "r²SCAN+rVV10": 2.71, "one-shot HSE06": 4.25, "HSE06": 3.86}, {"member": "1 × (O replaced by 2 F) on each face", "note": "It was cut through a plane of cations, which left at least one face grooved or stepped, with its outer plane only partly filled. Its layers here are equal groups of cations in order of their heights as cut, and one may span two planes. Its faces have since rearranged, and a cation has moved by 1.6 Å. It lies on another cut of the crystal than the one that breaks the fewest bonds, on which it ended higher or left its phase. Like films may lie on either cut, and a difference between them can be mainly due to that. The bare film that its change counts from lies on another cut of the crystal, so that change includes rearranging the film from one cut to the other. Its cut leaves two unlike faces.", "r²SCAN+rVV10": 2.93, "one-shot HSE06": 4.48, "HSE06": 4.09}, {"member": "1 × (O replaced by 2 Cl) on each face", "note": "It was cut through a plane of cations, which left at least one face grooved or stepped, with its outer plane only partly filled. Its layers here are equal groups of cations in order of their heights as cut, and one may span two planes. Its faces have since rearranged, and a cation has moved by 2.0 Å. It lies on another cut of the crystal than the one that breaks the fewest bonds, on which it ended higher or left its phase. Like films may lie on either cut, and a difference between them can be mainly due to that. The bare film that its change counts from lies on another cut of the crystal, so that change includes rearranging the film from one cut to the other. Its cut leaves two unlike faces.", "r²SCAN+rVV10": 2.6, "one-shot HSE06": 4.07, "HSE06": 3.66}, {"member": "1 × (O replaced by NH) on each face", "r²SCAN+rVV10": 2.15, "one-shot HSE06": 3.54, "HSE06": 3.17}, {"member": "1 × (3 O replaced by 2 N) on each face", "note": "A film that we count as having left this phase is 0.06 J/m² lower in r²SCAN+rVV10. A triplet of the film was tried, and didn't converge. The bare film that its change counts from lies on another cut of the crystal, so that change includes rearranging the film from one cut to the other.", "r²SCAN+rVV10": 2.57, "one-shot HSE06": 3.97, "HSE06": 3.65}, {"member": "1 × (O added as a peroxide) on each face", "note": "A triplet of the film was tried, and didn't converge.", "r²SCAN+rVV10": 2.69, "one-shot HSE06": 4.29, "HSE06": 3.89}], "agreement": {"margin": 0.05, "all methods": {"on_each_member's_sign": {"agree": 11, "disagree": 0}, "on_each_pair's_order": {"agree": 45, "disagree": 0, "too_close_to_tell": 10}}, "one-shot HSE06 against r²SCAN+rVV10": {"on_each_member's_sign": {"agree": 11, "disagree": 0}, "on_each_pair's_order": {"agree": 45, "disagree": 0, "too_close_to_tell": 10}, "mean_difference": 1.52, "mean_absolute_difference_as_percent_of_the_mean_size": 56.2, "mean_absolute_difference_in_changes_between_members_as_percent_of_their_mean_size": 30.2}, "HSE06 against r²SCAN+rVV10": {"on_each_member's_sign": {"agree": 11, "disagree": 0}, "on_each_pair's_order": {"agree": 45, "disagree": 0, "too_close_to_tell": 10}, "mean_difference": 1.13, "mean_absolute_difference_as_percent_of_the_mean_size": 41.9, "mean_absolute_difference_in_changes_between_members_as_percent_of_their_mean_size": 24.2}}}, {"quantity": "the crystal's ionisation energy through the film's faces, as their mean, in eV", "methods_and_checks": [{"for": ["bare"], "about": "Single points, in VASP unless another code is named, on r²SCAN+rVV10 structures that the learned potential PET-MAD searched, at 0 K with static nuclei. One-shot HSE06 is HSE06's energy and levels on r²SCAN+rVV10's orbitals, without self-consistency. The crystals' ionisation energies in HSE06, one-shot or self-consistent, against 9 from photoemission on oxides and GaN: 7% off on average (our mark is 10%), and 3 are too large in size; the changes between them are 71% off (mark 50%), and 24 of 27 go the right way. This missed our marks. A search with twice the effort, from another seed, found a lower form, by over 0.02 J/m², in 0 of 40 bare films that keep their phase. The largest gain was 0.00 J/m², or 0% of their mean surface energy. The records give the forms so found, but a film with no such start may have missed as much. One-shot gaps are wider than self-consistent ones by 10% in TiO2, 32% in CeO2, and within 5% of them in our other compounds that had both."}, {"for": ["1 × (H2O taken up) on each face", "3 × (H2O taken up) on each face", "4 × (H2O taken up) on each face", "1 × (HF taken up) on each face", "3 × (HF taken up) on each face", "1 × (HCl taken up) on each face", "1 × (NH3 taken up) on each face", "1 × (O replaced by NH) on each face"], "about": "Single points, in VASP unless another code is named, on r²SCAN+rVV10 structures that the learned potential PET-MAD searched, at 0 K with static nuclei. One-shot HSE06 is HSE06's energy and levels on r²SCAN+rVV10's orbitals, without self-consistency. The crystals' ionisation energies in HSE06, one-shot or self-consistent, against 9 from photoemission on oxides and GaN: 7% off on average (our mark is 10%), and 3 are too large in size; the changes between them are 71% off (mark 50%), and 24 of 27 go the right way. This missed our marks. A search with twice the effort, from another seed, found a lower form, by over 0.02 J/m², in 3 of 34 films with an ending or moved ions that keep their phase. The largest gain was 0.09 J/m², or 8% of their mean surface energy. The records give the forms so found, but a film with no such start may have missed as much. With hydrogen on the faces, the levels depend on which of several nearly tied arrangements is lowest. In 33 of our first 94 watered films with several forms, those within 0.1 eV of each other differed by over 0.5 eV in the vacuum's step, and by up to 1.9 eV, or 30% of an ionisation energy. One-shot gaps are wider than self-consistent ones by 10% in TiO2, 32% in CeO2, and within 5% of them in our other compounds that had both."}, {"for": ["1 × (O replaced by 2 F) on each face", "1 × (O replaced by 2 Cl) on each face", "1 × (3 O replaced by 2 N) on each face", "1 × (O added as a peroxide) on each face"], "about": "Single points, in VASP unless another code is named, on r²SCAN+rVV10 structures that the learned potential PET-MAD searched, at 0 K with static nuclei. One-shot HSE06 is HSE06's energy and levels on r²SCAN+rVV10's orbitals, without self-consistency. The crystals' ionisation energies in HSE06, one-shot or self-consistent, against 9 from photoemission on oxides and GaN: 7% off on average (our mark is 10%), and 3 are too large in size; the changes between them are 71% off (mark 50%), and 24 of 27 go the right way. This missed our marks. A search with twice the effort, from another seed, found a lower form, by over 0.02 J/m², in 3 of 34 films with an ending or moved ions that keep their phase. The largest gain was 0.09 J/m², or 8% of their mean surface energy. The records give the forms so found, but a film with no such start may have missed as much. One-shot gaps are wider than self-consistent ones by 10% in TiO2, 32% in CeO2, and within 5% of them in our other compounds that had both."}], "members": [{"member": "bare", "r²SCAN+rVV10": 8.01, "one-shot HSE06": 8.72, "HSE06": 8.78}, {"member": "1 × (H2O taken up) on each face", "r²SCAN+rVV10": 7.44, "one-shot HSE06": 8.14, "HSE06": 8.19}, {"member": "3 × (H2O taken up) on each face", "note": "Some of its molecules are on no cation, and its levels depend on how those are turned, so they aren't compared."}, {"member": "4 × (H2O taken up) on each face", "note": "Some of its molecules are on no cation, and its levels depend on how those are turned, so they aren't compared."}, {"member": "1 × (HF taken up) on each face", "note": "It was cut through a plane of cations, which left at least one face grooved or stepped, with its outer plane only partly filled. Its layers here are equal groups of cations in order of their heights as cut, and one may span two planes. Its faces have since rearranged, and a cation has moved by 1.5 Å. It lies on another cut of the crystal than the one that breaks the fewest bonds, on which it ended higher or left its phase. Like films may lie on either cut, and a difference between them can be mainly due to that. The bare film that its change counts from lies on another cut of the crystal, so that change includes rearranging the film from one cut to the other. Its cut leaves two unlike faces.", "r²SCAN+rVV10": 8.5, "one-shot HSE06": 9.21, "HSE06": 9.31}, {"member": "3 × (HF taken up) on each face", "note": "It was cut through a plane of cations, which left at least one face grooved or stepped, with its outer plane only partly filled. Its layers here are equal groups of cations in order of their heights as cut, and one may span two planes. It lies on another cut of the crystal than the one that breaks the fewest bonds, on which it ended higher or left its phase. Like films may lie on either cut, and a difference between them can be mainly due to that. The bare film that its change counts from lies on another cut of the crystal, so that change includes rearranging the film from one cut to the other. Its cut leaves two unlike faces.", "r²SCAN+rVV10": 8.18, "one-shot HSE06": 8.89, "HSE06": 9.0}, {"member": "1 × (HCl taken up) on each face", "note": "It was cut through a plane of cations, which left at least one face grooved or stepped, with its outer plane only partly filled. Its layers here are equal groups of cations in order of their heights as cut, and one may span two planes. It lies on another cut of the crystal than the one that breaks the fewest bonds, on which it ended higher or left its phase. Like films may lie on either cut, and a difference between them can be mainly due to that. The bare film that its change counts from lies on another cut of the crystal, so that change includes rearranging the film from one cut to the other. Its cut leaves two unlike faces.", "r²SCAN+rVV10": 8.56, "one-shot HSE06": 9.27, "HSE06": 9.34}, {"member": "1 × (NH3 taken up) on each face", "r²SCAN+rVV10": 6.12, "one-shot HSE06": 6.83, "HSE06": 6.86}, {"member": "1 × (O replaced by 2 F) on each face", "note": "It was cut through a plane of cations, which left at least one face grooved or stepped, with its outer plane only partly filled. Its layers here are equal groups of cations in order of their heights as cut, and one may span two planes. Its faces have since rearranged, and a cation has moved by 1.6 Å. It lies on another cut of the crystal than the one that breaks the fewest bonds, on which it ended higher or left its phase. Like films may lie on either cut, and a difference between them can be mainly due to that. The bare film that its change counts from lies on another cut of the crystal, so that change includes rearranging the film from one cut to the other. Its cut leaves two unlike faces.", "r²SCAN+rVV10": 8.67, "one-shot HSE06": 9.37, "HSE06": 9.49}, {"member": "1 × (O replaced by 2 Cl) on each face", "note": "It was cut through a plane of cations, which left at least one face grooved or stepped, with its outer plane only partly filled. Its layers here are equal groups of cations in order of their heights as cut, and one may span two planes. Its faces have since rearranged, and a cation has moved by 2.0 Å. It lies on another cut of the crystal than the one that breaks the fewest bonds, on which it ended higher or left its phase. Like films may lie on either cut, and a difference between them can be mainly due to that. The bare film that its change counts from lies on another cut of the crystal, so that change includes rearranging the film from one cut to the other. Its cut leaves two unlike faces.", "r²SCAN+rVV10": 8.67, "one-shot HSE06": 9.37, "HSE06": 9.45}, {"member": "1 × (O replaced by NH) on each face", "r²SCAN+rVV10": 6.95, "one-shot HSE06": 7.66, "HSE06": 7.71}, {"member": "1 × (3 O replaced by 2 N) on each face", "note": "A film that we count as having left this phase is 0.06 J/m² lower in r²SCAN+rVV10. A triplet of the film was tried, and didn't converge. The bare film that its change counts from lies on another cut of the crystal, so that change includes rearranging the film from one cut to the other.", "r²SCAN+rVV10": 6.9, "one-shot HSE06": 7.61, "HSE06": 7.58}, {"member": "1 × (O added as a peroxide) on each face", "note": "A triplet of the film was tried, and didn't converge.", "r²SCAN+rVV10": 8.1, "one-shot HSE06": 8.81, "HSE06": 8.9}], "agreement": {"margin": 0.05, "all methods": {"on_each_member's_sign": {"agree": 11, "disagree": 0}, "on_each_pair's_order": {"agree": 52, "disagree": 0, "too_close_to_tell": 3}}, "one-shot HSE06 against r²SCAN+rVV10": {"on_each_member's_sign": {"agree": 11, "disagree": 0}, "on_each_pair's_order": {"agree": 53, "disagree": 0, "too_close_to_tell": 2}, "mean_difference": 0.707, "mean_absolute_difference_as_percent_of_the_mean_size": 9.0, "mean_absolute_difference_in_changes_between_members_as_percent_of_their_mean_size": 0.4}, "HSE06 against r²SCAN+rVV10": {"on_each_member's_sign": {"agree": 11, "disagree": 0}, "on_each_pair's_order": {"agree": 52, "disagree": 0, "too_close_to_tell": 3}, "mean_difference": 0.774, "mean_absolute_difference_as_percent_of_the_mean_size": 9.9, "mean_absolute_difference_in_changes_between_members_as_percent_of_their_mean_size": 4.8}}}, {"quantity": "the mean surface stress, in N/m", "methods_and_checks": [{"for": ["bare"], "about": "Single points, in VASP unless another code is named, on r²SCAN+rVV10 structures that the learned potential PET-MAD searched, at 0 K with static nuclei. One-shot HSE06 is HSE06's energy and levels on r²SCAN+rVV10's orbitals, without self-consistency. It hasn't been checked against measurements. A search with twice the effort, from another seed, found a lower form, by over 0.02 J/m², in 0 of 40 bare films that keep their phase. The largest gain was 0.00 J/m², or 0% of their mean surface energy. The records give the forms so found, but a film with no such start may have missed as much."}, {"for": ["1 × (H2O taken up) on each face", "3 × (H2O taken up) on each face", "4 × (H2O taken up) on each face", "1 × (HF taken up) on each face", "3 × (HF taken up) on each face", "1 × (HCl taken up) on each face", "1 × (NH3 taken up) on each face", "1 × (O replaced by 2 F) on each face", "1 × (O replaced by 2 Cl) on each face", "1 × (O replaced by NH) on each face", "1 × (3 O replaced by 2 N) on each face", "1 × (O added as a peroxide) on each face"], "about": "Single points, in VASP unless another code is named, on r²SCAN+rVV10 structures that the learned potential PET-MAD searched, at 0 K with static nuclei. One-shot HSE06 is HSE06's energy and levels on r²SCAN+rVV10's orbitals, without self-consistency. It hasn't been checked against measurements. A search with twice the effort, from another seed, found a lower form, by over 0.02 J/m², in 3 of 34 films with an ending or moved ions that keep their phase. The largest gain was 0.09 J/m², or 8% of their mean surface energy. The records give the forms so found, but a film with no such start may have missed as much."}], "members": [{"member": "bare", "r²SCAN+rVV10": -2.82}, {"member": "1 × (H2O taken up) on each face", "r²SCAN+rVV10": -1.86}, {"member": "3 × (H2O taken up) on each face", "note": "Some of its molecules are on no cation, and its levels depend on how those are turned, so they aren't compared.", "r²SCAN+rVV10": -1.88}, {"member": "4 × (H2O taken up) on each face", "note": "Some of its molecules are on no cation, and its levels depend on how those are turned, so they aren't compared.", "r²SCAN+rVV10": -1.85}, {"member": "1 × (HF taken up) on each face", "note": "It was cut through a plane of cations, which left at least one face grooved or stepped, with its outer plane only partly filled. Its layers here are equal groups of cations in order of their heights as cut, and one may span two planes. Its faces have since rearranged, and a cation has moved by 1.5 Å. It lies on another cut of the crystal than the one that breaks the fewest bonds, on which it ended higher or left its phase. Like films may lie on either cut, and a difference between them can be mainly due to that. The bare film that its change counts from lies on another cut of the crystal, so that change includes rearranging the film from one cut to the other. Its cut leaves two unlike faces.", "r²SCAN+rVV10": -0.86}, {"member": "3 × (HF taken up) on each face", "note": "It was cut through a plane of cations, which left at least one face grooved or stepped, with its outer plane only partly filled. Its layers here are equal groups of cations in order of their heights as cut, and one may span two planes. It lies on another cut of the crystal than the one that breaks the fewest bonds, on which it ended higher or left its phase. Like films may lie on either cut, and a difference between them can be mainly due to that. The bare film that its change counts from lies on another cut of the crystal, so that change includes rearranging the film from one cut to the other. Its cut leaves two unlike faces.", "r²SCAN+rVV10": 0.13}, {"member": "1 × (HCl taken up) on each face", "note": "It was cut through a plane of cations, which left at least one face grooved or stepped, with its outer plane only partly filled. Its layers here are equal groups of cations in order of their heights as cut, and one may span two planes. It lies on another cut of the crystal than the one that breaks the fewest bonds, on which it ended higher or left its phase. Like films may lie on either cut, and a difference between them can be mainly due to that. The bare film that its change counts from lies on another cut of the crystal, so that change includes rearranging the film from one cut to the other. Its cut leaves two unlike faces.", "r²SCAN+rVV10": -0.65}, {"member": "1 × (NH3 taken up) on each face", "r²SCAN+rVV10": -2.62}, {"member": "1 × (O replaced by 2 F) on each face", "note": "It was cut through a plane of cations, which left at least one face grooved or stepped, with its outer plane only partly filled. Its layers here are equal groups of cations in order of their heights as cut, and one may span two planes. Its faces have since rearranged, and a cation has moved by 1.6 Å. It lies on another cut of the crystal than the one that breaks the fewest bonds, on which it ended higher or left its phase. Like films may lie on either cut, and a difference between them can be mainly due to that. The bare film that its change counts from lies on another cut of the crystal, so that change includes rearranging the film from one cut to the other. Its cut leaves two unlike faces.", "r²SCAN+rVV10": -0.91}, {"member": "1 × (O replaced by 2 Cl) on each face", "note": "It was cut through a plane of cations, which left at least one face grooved or stepped, with its outer plane only partly filled. Its layers here are equal groups of cations in order of their heights as cut, and one may span two planes. Its faces have since rearranged, and a cation has moved by 2.0 Å. It lies on another cut of the crystal than the one that breaks the fewest bonds, on which it ended higher or left its phase. Like films may lie on either cut, and a difference between them can be mainly due to that. The bare film that its change counts from lies on another cut of the crystal, so that change includes rearranging the film from one cut to the other. Its cut leaves two unlike faces.", "r²SCAN+rVV10": -1.33}, {"member": "1 × (O replaced by NH) on each face", "r²SCAN+rVV10": -2.98}, {"member": "1 × (3 O replaced by 2 N) on each face", "note": "A film that we count as having left this phase is 0.06 J/m² lower in r²SCAN+rVV10. A triplet of the film was tried, and didn't converge. The bare film that its change counts from lies on another cut of the crystal, so that change includes rearranging the film from one cut to the other.", "r²SCAN+rVV10": 4.36}, {"member": "1 × (O added as a peroxide) on each face", "note": "A triplet of the film was tried, and didn't converge.", "r²SCAN+rVV10": -3.06}]}, {"quantity": "the mean surface energy of its two faces, against free H2O at 0 K, in J/m²", "methods_and_checks": ["Single points, in VASP unless another code is named, on r²SCAN+rVV10 structures that the learned potential PET-MAD searched, at 0 K with static nuclei. One-shot HSE06 is HSE06's energy and levels on r²SCAN+rVV10's orbitals, without self-consistency. r²SCAN+rVV10's adsorption energies of water, with no vibrations, against 10 heats measured on oxides' powders: 39% off on average (our mark is 25%), and 10 are too large in size; the changes between them are 59% off (mark 50%), and 26 of 33 go the right way. This missed our marks. r²SCAN+rVV10's adsorption energies of water and ammonia, with no vibrations, against 6 from thermal desorption off single faces of TiO2 and MgO: 24% off on average (our mark is 25%), and 5 are too large in size; the changes between them are 40% off (mark 50%), and 6 of 6 go the right way. This met our marks. r²SCAN+rVV10's surface energies with water, against 7 measured on powders: 62% off on average (our mark is 25%), and 0 are too large in size; the changes between them are 92% off (mark 50%), and 13 of 17 go the right way. This missed our marks. A search with twice the effort, from another seed, found a lower form, by over 0.02 J/m², in 3 of 34 films with an ending or moved ions that keep their phase. The largest gain was 0.09 J/m², or 8% of their mean surface energy. The records give the forms so found, but a film with no such start may have missed as much."], "members": [{"member": "1 × (H2O taken up) on each face", "r²SCAN+rVV10": 0.521, "r²SCAN": 0.391, "PBEsol": 0.264, "LDA": 0.236, "one-shot HSE06": 0.327, "HSE06": 0.331}, {"member": "3 × (H2O taken up) on each face", "note": "Some of its molecules are on no cation, and its levels depend on how those are turned, so they aren't compared.", "r²SCAN+rVV10": -0.585, "r²SCAN": -0.555, "PBEsol": -0.676, "LDA": -1.116, "one-shot HSE06": -0.411, "HSE06": -0.415}, {"member": "4 × (H2O taken up) on each face", "note": "Some of its molecules are on no cation, and its levels depend on how those are turned, so they aren't compared.", "r²SCAN+rVV10": -1.039, "r²SCAN": -0.946, "PBEsol": -1.116, "LDA": -1.771, "one-shot HSE06": -0.731, "HSE06": -0.741}], "agreement": {"margin": 0.02, "all methods": {"on_each_member's_sign": {"agree": 3, "disagree": 0}, "on_each_pair's_order": {"agree": 3, "disagree": 0}}, "r²SCAN against r²SCAN+rVV10": {"on_each_member's_sign": {"agree": 3, "disagree": 0}, "on_each_pair's_order": {"agree": 3, "disagree": 0}, "mean_difference": -0.00233, "mean_absolute_difference_as_percent_of_the_mean_size": 11.8, "mean_absolute_difference_in_changes_between_members_as_percent_of_their_mean_size": 14.3}, "PBEsol against r²SCAN+rVV10": {"on_each_member's_sign": {"agree": 3, "disagree": 0}, "on_each_pair's_order": {"agree": 3, "disagree": 0}, "mean_difference": -0.142, "mean_absolute_difference_as_percent_of_the_mean_size": 19.8, "mean_absolute_difference_in_changes_between_members_as_percent_of_their_mean_size": 11.5}, "LDA against r²SCAN+rVV10": {"on_each_member's_sign": {"agree": 3, "disagree": 0}, "on_each_pair's_order": {"agree": 3, "disagree": 0}, "mean_difference": -0.516, "mean_absolute_difference_as_percent_of_the_mean_size": 72.2, "mean_absolute_difference_in_changes_between_members_as_percent_of_their_mean_size": 28.7}, "one-shot HSE06 against r²SCAN+rVV10": {"on_each_member's_sign": {"agree": 3, "disagree": 0}, "on_each_pair's_order": {"agree": 3, "disagree": 0}, "mean_difference": 0.096, "mean_absolute_difference_as_percent_of_the_mean_size": 31.5, "mean_absolute_difference_in_changes_between_members_as_percent_of_their_mean_size": 32.2}, "HSE06 against r²SCAN+rVV10": {"on_each_member's_sign": {"agree": 3, "disagree": 0}, "on_each_pair's_order": {"agree": 3, "disagree": 0}, "mean_difference": 0.0927, "mean_absolute_difference_as_percent_of_the_mean_size": 30.7, "mean_absolute_difference_in_changes_between_members_as_percent_of_their_mean_size": 31.3}}}, {"quantity": "the film's energy over the compound's usual crystal, against free H2O at 0 K, in meV per cation", "methods_and_checks": ["Single points, in VASP unless another code is named, on r²SCAN+rVV10 structures that the learned potential PET-MAD searched, at 0 K with static nuclei. One-shot HSE06 is HSE06's energy and levels on r²SCAN+rVV10's orbitals, without self-consistency. r²SCAN+rVV10's adsorption energies of water, with no vibrations, against 10 heats measured on oxides' powders: 39% off on average (our mark is 25%), and 10 are too large in size; the changes between them are 59% off (mark 50%), and 26 of 33 go the right way. This missed our marks. r²SCAN+rVV10's adsorption energies of water and ammonia, with no vibrations, against 6 from thermal desorption off single faces of TiO2 and MgO: 24% off on average (our mark is 25%), and 5 are too large in size; the changes between them are 40% off (mark 50%), and 6 of 6 go the right way. This met our marks. r²SCAN+rVV10's surface energies with water, against 7 measured on powders: 62% off on average (our mark is 25%), and 0 are too large in size; the changes between them are 92% off (mark 50%), and 13 of 17 go the right way. This missed our marks. A search with twice the effort, from another seed, found a lower form, by over 0.02 J/m², in 3 of 34 films with an ending or moved ions that keep their phase. The largest gain was 0.09 J/m², or 8% of their mean surface energy. The records give the forms so found, but a film with no such start may have missed as much."], "members": [{"member": "1 × (H2O taken up) on each face", "r²SCAN+rVV10": 135.3, "r²SCAN": 84.6, "PBEsol": 34.7, "LDA": 36.7, "one-shot HSE06": 52.2, "HSE06": 54.4}, {"member": "3 × (H2O taken up) on each face", "note": "Some of its molecules are on no cation, and its levels depend on how those are turned, so they aren't compared.", "r²SCAN+rVV10": -185.3, "r²SCAN": -189.8, "PBEsol": -238.0, "LDA": -355.3, "one-shot HSE06": -161.7, "HSE06": -162.0}, {"member": "4 × (H2O taken up) on each face", "note": "Some of its molecules are on no cation, and its levels depend on how those are turned, so they aren't compared.", "r²SCAN+rVV10": -317.1, "r²SCAN": -303.0, "PBEsol": -365.6, "LDA": -545.2, "one-shot HSE06": -254.7, "HSE06": -256.7}], "agreement": {"margin": 3.0, "all methods": {"on_each_member's_sign": {"agree": 3, "disagree": 0}, "on_each_pair's_order": {"agree": 3, "disagree": 0}}, "r²SCAN against r²SCAN+rVV10": {"on_each_member's_sign": {"agree": 3, "disagree": 0}, "on_each_pair's_order": {"agree": 3, "disagree": 0}, "mean_difference": -13.7, "mean_absolute_difference_as_percent_of_the_mean_size": 10.9, "mean_absolute_difference_in_changes_between_members_as_percent_of_their_mean_size": 14.3}, "PBEsol against r²SCAN+rVV10": {"on_each_member's_sign": {"agree": 3, "disagree": 0}, "on_each_pair's_order": {"agree": 3, "disagree": 0}, "mean_difference": -67.3, "mean_absolute_difference_as_percent_of_the_mean_size": 31.6, "mean_absolute_difference_in_changes_between_members_as_percent_of_their_mean_size": 11.5}, "LDA against r²SCAN+rVV10": {"on_each_member's_sign": {"agree": 3, "disagree": 0}, "on_each_pair's_order": {"agree": 3, "disagree": 0}, "mean_difference": -166.0, "mean_absolute_difference_as_percent_of_the_mean_size": 77.9, "mean_absolute_difference_in_changes_between_members_as_percent_of_their_mean_size": 28.6}, "one-shot HSE06 against r²SCAN+rVV10": {"on_each_member's_sign": {"agree": 3, "disagree": 0}, "on_each_pair's_order": {"agree": 3, "disagree": 0}, "mean_difference": 0.967, "mean_absolute_difference_as_percent_of_the_mean_size": 26.5, "mean_absolute_difference_in_changes_between_members_as_percent_of_their_mean_size": 32.2}, "HSE06 against r²SCAN+rVV10": {"on_each_member's_sign": {"agree": 3, "disagree": 0}, "on_each_pair's_order": {"agree": 3, "disagree": 0}, "mean_difference": 0.933, "mean_absolute_difference_as_percent_of_the_mean_size": 25.8, "mean_absolute_difference_in_changes_between_members_as_percent_of_their_mean_size": 31.2}}}, {"quantity": "the energy of the change from the bare film, against free H2O at 0 K, in eV for each (H2O taken up)", "methods_and_checks": ["Single points, in VASP unless another code is named, on r²SCAN+rVV10 structures that the learned potential PET-MAD searched, at 0 K with static nuclei. One-shot HSE06 is HSE06's energy and levels on r²SCAN+rVV10's orbitals, without self-consistency. r²SCAN+rVV10's adsorption energies of water, with no vibrations, against 10 heats measured on oxides' powders: 39% off on average (our mark is 25%), and 10 are too large in size; the changes between them are 59% off (mark 50%), and 26 of 33 go the right way. This missed our marks. r²SCAN+rVV10's adsorption energies of water and ammonia, with no vibrations, against 6 from thermal desorption off single faces of TiO2 and MgO: 24% off on average (our mark is 25%), and 5 are too large in size; the changes between them are 40% off (mark 50%), and 6 of 6 go the right way. This met our marks. r²SCAN+rVV10's surface energies with water, against 7 measured on powders: 62% off on average (our mark is 25%), and 0 are too large in size; the changes between them are 92% off (mark 50%), and 13 of 17 go the right way. This missed our marks. A search with twice the effort, from another seed, found a lower form, by over 0.02 J/m², in 3 of 34 films with an ending or moved ions that keep their phase. The largest gain was 0.09 J/m², or 8% of their mean surface energy. The records give the forms so found, but a film with no such start may have missed as much."], "members": [{"member": "1 × (H2O taken up) on each face", "r²SCAN+rVV10": -1.482, "r²SCAN": -1.326, "PBEsol": -1.296, "LDA": -1.695, "one-shot HSE06": -1.125, "HSE06": -1.134}, {"member": "3 × (H2O taken up) on each face", "note": "Some of its molecules are on no cation, and its levels depend on how those are turned, so they aren't compared.", "r²SCAN+rVV10": -1.135, "r²SCAN": -0.991, "PBEsol": -0.977, "LDA": -1.349, "one-shot HSE06": -0.803, "HSE06": -0.811}, {"member": "4 × (H2O taken up) on each face", "note": "Some of its molecules are on no cation, and its levels depend on how those are turned, so they aren't compared.", "r²SCAN+rVV10": -1.049, "r²SCAN": -0.913, "PBEsol": -0.924, "LDA": -1.297, "one-shot HSE06": -0.742, "HSE06": -0.75}], "agreement": {"margin": 0.03, "all methods": {"on_each_member's_sign": {"agree": 3, "disagree": 0}, "on_each_pair's_order": {"agree": 3, "disagree": 0}}, "r²SCAN against r²SCAN+rVV10": {"on_each_member's_sign": {"agree": 3, "disagree": 0}, "on_each_pair's_order": {"agree": 3, "disagree": 0}, "mean_difference": 0.145, "mean_absolute_difference_as_percent_of_the_mean_size": 11.9, "mean_absolute_difference_in_changes_between_members_as_percent_of_their_mean_size": 4.6}, "PBEsol against r²SCAN+rVV10": {"on_each_member's_sign": {"agree": 3, "disagree": 0}, "on_each_pair's_order": {"agree": 3, "disagree": 0}, "mean_difference": 0.156, "mean_absolute_difference_as_percent_of_the_mean_size": 12.8, "mean_absolute_difference_in_changes_between_members_as_percent_of_their_mean_size": 14.1}, "LDA against r²SCAN+rVV10": {"on_each_member's_sign": {"agree": 3, "disagree": 0}, "on_each_pair's_order": {"agree": 3, "disagree": 0}, "mean_difference": -0.225, "mean_absolute_difference_as_percent_of_the_mean_size": 18.4, "mean_absolute_difference_in_changes_between_members_as_percent_of_their_mean_size": 8.1}, "one-shot HSE06 against r²SCAN+rVV10": {"on_each_member's_sign": {"agree": 3, "disagree": 0}, "on_each_pair's_order": {"agree": 3, "disagree": 0}, "mean_difference": 0.332, "mean_absolute_difference_as_percent_of_the_mean_size": 27.2, "mean_absolute_difference_in_changes_between_members_as_percent_of_their_mean_size": 11.5}, "HSE06 against r²SCAN+rVV10": {"on_each_member's_sign": {"agree": 3, "disagree": 0}, "on_each_pair's_order": {"agree": 3, "disagree": 0}, "mean_difference": 0.324, "mean_absolute_difference_as_percent_of_the_mean_size": 26.5, "mean_absolute_difference_in_changes_between_members_as_percent_of_their_mean_size": 11.3}}}, {"quantity": "the mean surface energy of its two faces, against free HF at 0 K, in J/m²", "methods_and_checks": ["Single points, in VASP unless another code is named, on r²SCAN+rVV10 structures that the learned potential PET-MAD searched, at 0 K with static nuclei. One-shot HSE06 is HSE06's energy and levels on r²SCAN+rVV10's orbitals, without self-consistency. It hasn't been checked against measurements. A search with twice the effort, from another seed, found a lower form, by over 0.02 J/m², in 3 of 34 films with an ending or moved ions that keep their phase. The largest gain was 0.09 J/m², or 8% of their mean surface energy. The records give the forms so found, but a film with no such start may have missed as much."], "members": [{"member": "1 × (HF taken up) on each face", "note": "It was cut through a plane of cations, which left at least one face grooved or stepped, with its outer plane only partly filled. Its layers here are equal groups of cations in order of their heights as cut, and one may span two planes. Its faces have since rearranged, and a cation has moved by 1.5 Å. It lies on another cut of the crystal than the one that breaks the fewest bonds, on which it ended higher or left its phase. Like films may lie on either cut, and a difference between them can be mainly due to that. The bare film that its change counts from lies on another cut of the crystal, so that change includes rearranging the film from one cut to the other. Its cut leaves two unlike faces.", "r²SCAN+rVV10": 0.259, "r²SCAN": 0.094, "PBEsol": 0.051, "LDA": 0.12, "one-shot HSE06": 0.024, "HSE06": 0.028}, {"member": "3 × (HF taken up) on each face", "note": "It was cut through a plane of cations, which left at least one face grooved or stepped, with its outer plane only partly filled. Its layers here are equal groups of cations in order of their heights as cut, and one may span two planes. It lies on another cut of the crystal than the one that breaks the fewest bonds, on which it ended higher or left its phase. Like films may lie on either cut, and a difference between them can be mainly due to that. The bare film that its change counts from lies on another cut of the crystal, so that change includes rearranging the film from one cut to the other. Its cut leaves two unlike faces.", "r²SCAN+rVV10": -1.253, "r²SCAN": -1.306, "PBEsol": -1.205, "LDA": -1.496, "one-shot HSE06": -1.159, "HSE06": -1.165}], "agreement": {"margin": 0.02, "all methods": {"on_each_member's_sign": {"agree": 2, "disagree": 0}, "on_each_pair's_order": {"agree": 1, "disagree": 0}}, "r²SCAN against r²SCAN+rVV10": {"on_each_member's_sign": {"agree": 2, "disagree": 0}, "on_each_pair's_order": {"agree": 1, "disagree": 0}, "mean_difference": -0.109, "mean_absolute_difference_as_percent_of_the_mean_size": 14.4, "mean_absolute_difference_in_changes_between_members_as_percent_of_their_mean_size": 7.4}, "PBEsol against r²SCAN+rVV10": {"on_each_member's_sign": {"agree": 2, "disagree": 0}, "on_each_pair's_order": {"agree": 1, "disagree": 0}, "mean_difference": -0.08, "mean_absolute_difference_as_percent_of_the_mean_size": 16.9, "mean_absolute_difference_in_changes_between_members_as_percent_of_their_mean_size": 16.9}, "LDA against r²SCAN+rVV10": {"on_each_member's_sign": {"agree": 2, "disagree": 0}, "on_each_pair's_order": {"agree": 1, "disagree": 0}, "mean_difference": -0.191, "mean_absolute_difference_as_percent_of_the_mean_size": 25.3, "mean_absolute_difference_in_changes_between_members_as_percent_of_their_mean_size": 6.9}, "one-shot HSE06 against r²SCAN+rVV10": {"on_each_member's_sign": {"agree": 2, "disagree": 0}, "on_each_pair's_order": {"agree": 1, "disagree": 0}, "mean_difference": -0.0705, "mean_absolute_difference_as_percent_of_the_mean_size": 21.8, "mean_absolute_difference_in_changes_between_members_as_percent_of_their_mean_size": 21.8}, "HSE06 against r²SCAN+rVV10": {"on_each_member's_sign": {"agree": 2, "disagree": 0}, "on_each_pair's_order": {"agree": 1, "disagree": 0}, "mean_difference": -0.0715, "mean_absolute_difference_as_percent_of_the_mean_size": 21.1, "mean_absolute_difference_in_changes_between_members_as_percent_of_their_mean_size": 21.1}}}, {"quantity": "the film's energy over the compound's usual crystal, against free HF at 0 K, in meV per cation", "methods_and_checks": ["Single points, in VASP unless another code is named, on r²SCAN+rVV10 structures that the learned potential PET-MAD searched, at 0 K with static nuclei. One-shot HSE06 is HSE06's energy and levels on r²SCAN+rVV10's orbitals, without self-consistency. It hasn't been checked against measurements. A search with twice the effort, from another seed, found a lower form, by over 0.02 J/m², in 3 of 34 films with an ending or moved ions that keep their phase. The largest gain was 0.09 J/m², or 8% of their mean surface energy. The records give the forms so found, but a film with no such start may have missed as much."], "members": [{"member": "1 × (HF taken up) on each face", "note": "It was cut through a plane of cations, which left at least one face grooved or stepped, with its outer plane only partly filled. Its layers here are equal groups of cations in order of their heights as cut, and one may span two planes. Its faces have since rearranged, and a cation has moved by 1.5 Å. It lies on another cut of the crystal than the one that breaks the fewest bonds, on which it ended higher or left its phase. Like films may lie on either cut, and a difference between them can be mainly due to that. The bare film that its change counts from lies on another cut of the crystal, so that change includes rearranging the film from one cut to the other. Its cut leaves two unlike faces.", "r²SCAN+rVV10": 59.2, "r²SCAN": -1.6, "PBEsol": -27.0, "LDA": 3.0, "one-shot HSE06": -35.8, "HSE06": -33.6}, {"member": "3 × (HF taken up) on each face", "note": "It was cut through a plane of cations, which left at least one face grooved or stepped, with its outer plane only partly filled. Its layers here are equal groups of cations in order of their heights as cut, and one may span two planes. It lies on another cut of the crystal than the one that breaks the fewest bonds, on which it ended higher or left its phase. Like films may lie on either cut, and a difference between them can be mainly due to that. The bare film that its change counts from lies on another cut of the crystal, so that change includes rearranging the film from one cut to the other. Its cut leaves two unlike faces.", "r²SCAN+rVV10": -379.0, "r²SCAN": -407.5, "PBEsol": -391.2, "LDA": -465.6, "one-shot HSE06": -378.6, "HSE06": -379.5}], "agreement": {"margin": 3.0, "all methods": {"on_each_member's_sign": {"agree": 1, "disagree": 1}, "on_each_pair's_order": {"agree": 1, "disagree": 0}}, "r²SCAN against r²SCAN+rVV10": {"on_each_member's_sign": {"agree": 1, "disagree": 0, "too_close_to_tell": 1}, "on_each_pair's_order": {"agree": 1, "disagree": 0}, "mean_difference": -44.7, "mean_absolute_difference_as_percent_of_the_mean_size": 20.4, "mean_absolute_difference_in_changes_between_members_as_percent_of_their_mean_size": 7.4}, "PBEsol against r²SCAN+rVV10": {"on_each_member's_sign": {"agree": 1, "disagree": 1}, "on_each_pair's_order": {"agree": 1, "disagree": 0}, "mean_difference": -49.2, "mean_absolute_difference_as_percent_of_the_mean_size": 22.5, "mean_absolute_difference_in_changes_between_members_as_percent_of_their_mean_size": 16.9}, "LDA against r²SCAN+rVV10": {"on_each_member's_sign": {"agree": 1, "disagree": 0, "too_close_to_tell": 1}, "on_each_pair's_order": {"agree": 1, "disagree": 0}, "mean_difference": -71.4, "mean_absolute_difference_as_percent_of_the_mean_size": 32.6, "mean_absolute_difference_in_changes_between_members_as_percent_of_their_mean_size": 6.9}, "one-shot HSE06 against r²SCAN+rVV10": {"on_each_member's_sign": {"agree": 1, "disagree": 1}, "on_each_pair's_order": {"agree": 1, "disagree": 0}, "mean_difference": -47.3, "mean_absolute_difference_as_percent_of_the_mean_size": 21.8, "mean_absolute_difference_in_changes_between_members_as_percent_of_their_mean_size": 21.8}, "HSE06 against r²SCAN+rVV10": {"on_each_member's_sign": {"agree": 1, "disagree": 1}, "on_each_pair's_order": {"agree": 1, "disagree": 0}, "mean_difference": -46.7, "mean_absolute_difference_as_percent_of_the_mean_size": 21.3, "mean_absolute_difference_in_changes_between_members_as_percent_of_their_mean_size": 21.1}}}, {"quantity": "the energy of the change from the bare film, against free HF at 0 K, in eV for each (HF taken up)", "methods_and_checks": ["Single points, in VASP unless another code is named, on r²SCAN+rVV10 structures that the learned potential PET-MAD searched, at 0 K with static nuclei. One-shot HSE06 is HSE06's energy and levels on r²SCAN+rVV10's orbitals, without self-consistency. It hasn't been checked against measurements. A search with twice the effort, from another seed, found a lower form, by over 0.02 J/m², in 3 of 34 films with an ending or moved ions that keep their phase. The largest gain was 0.09 J/m², or 8% of their mean surface energy. The records give the forms so found, but a film with no such start may have missed as much."], "members": [{"member": "1 × (HF taken up) on each face", "note": "It was cut through a plane of cations, which left at least one face grooved or stepped, with its outer plane only partly filled. Its layers here are equal groups of cations in order of their heights as cut, and one may span two planes. Its faces have since rearranged, and a cation has moved by 1.5 Å. It lies on another cut of the crystal than the one that breaks the fewest bonds, on which it ended higher or left its phase. Like films may lie on either cut, and a difference between them can be mainly due to that. The bare film that its change counts from lies on another cut of the crystal, so that change includes rearranging the film from one cut to the other. Its cut leaves two unlike faces.", "r²SCAN+rVV10": -1.938, "r²SCAN": -1.843, "PBEsol": -1.666, "LDA": -1.897, "one-shot HSE06": -1.653, "HSE06": -1.662}, {"member": "3 × (HF taken up) on each face", "note": "It was cut through a plane of cations, which left at least one face grooved or stepped, with its outer plane only partly filled. Its layers here are equal groups of cations in order of their heights as cut, and one may span two planes. It lies on another cut of the crystal than the one that breaks the fewest bonds, on which it ended higher or left its phase. Like films may lie on either cut, and a difference between them can be mainly due to that. The bare film that its change counts from lies on another cut of the crystal, so that change includes rearranging the film from one cut to the other. Its cut leaves two unlike faces.", "r²SCAN+rVV10": -1.522, "r²SCAN": -1.426, "PBEsol": -1.284, "LDA": -1.569, "one-shot HSE06": -1.237, "HSE06": -1.246}], "agreement": {"margin": 0.03, "all methods": {"on_each_member's_sign": {"agree": 2, "disagree": 0}, "on_each_pair's_order": {"agree": 1, "disagree": 0}}, "r²SCAN against r²SCAN+rVV10": {"on_each_member's_sign": {"agree": 2, "disagree": 0}, "on_each_pair's_order": {"agree": 1, "disagree": 0}, "mean_difference": 0.0955, "mean_absolute_difference_as_percent_of_the_mean_size": 5.5, "mean_absolute_difference_in_changes_between_members_as_percent_of_their_mean_size": 0.2}, "PBEsol against r²SCAN+rVV10": {"on_each_member's_sign": {"agree": 2, "disagree": 0}, "on_each_pair's_order": {"agree": 1, "disagree": 0}, "mean_difference": 0.255, "mean_absolute_difference_as_percent_of_the_mean_size": 14.7, "mean_absolute_difference_in_changes_between_members_as_percent_of_their_mean_size": 8.2}, "LDA against r²SCAN+rVV10": {"on_each_member's_sign": {"agree": 2, "disagree": 0}, "on_each_pair's_order": {"agree": 1, "disagree": 0}, "mean_difference": -0.003, "mean_absolute_difference_as_percent_of_the_mean_size": 2.5, "mean_absolute_difference_in_changes_between_members_as_percent_of_their_mean_size": 21.2}, "one-shot HSE06 against r²SCAN+rVV10": {"on_each_member's_sign": {"agree": 2, "disagree": 0}, "on_each_pair's_order": {"agree": 1, "disagree": 0}, "mean_difference": 0.285, "mean_absolute_difference_as_percent_of_the_mean_size": 16.5, "mean_absolute_difference_in_changes_between_members_as_percent_of_their_mean_size": 0.0}, "HSE06 against r²SCAN+rVV10": {"on_each_member's_sign": {"agree": 2, "disagree": 0}, "on_each_pair's_order": {"agree": 1, "disagree": 0}, "mean_difference": 0.276, "mean_absolute_difference_as_percent_of_the_mean_size": 16.0, "mean_absolute_difference_in_changes_between_members_as_percent_of_their_mean_size": 0.0}}}, {"quantity": "the mean surface energy of its two faces, against free NH3 and H2O at 0 K, in J/m²", "methods_and_checks": ["Single points, in VASP unless another code is named, on r²SCAN+rVV10 structures that the learned potential PET-MAD searched, at 0 K with static nuclei. One-shot HSE06 is HSE06's energy and levels on r²SCAN+rVV10's orbitals, without self-consistency. It hasn't been checked against measurements. A search with twice the effort, from another seed, found a lower form, by over 0.02 J/m², in 3 of 34 films with an ending or moved ions that keep their phase. The largest gain was 0.09 J/m², or 8% of their mean surface energy. The records give the forms so found, but a film with no such start may have missed as much."], "members": [{"member": "1 × (O replaced by NH) on each face", "r²SCAN+rVV10": 2.045, "r²SCAN": 1.84, "PBEsol": 1.64, "LDA": 1.824, "one-shot HSE06": 1.616, "HSE06": 1.627}, {"member": "1 × (3 O replaced by 2 N) on each face", "note": "A film that we count as having left this phase is 0.06 J/m² lower in r²SCAN+rVV10. A triplet of the film was tried, and didn't converge. The bare film that its change counts from lies on another cut of the crystal, so that change includes rearranging the film from one cut to the other.", "r²SCAN+rVV10": 3.987, "r²SCAN": 3.742, "PBEsol": 3.344, "LDA": 3.801, "one-shot HSE06": 3.44, "HSE06": 3.456}], "agreement": {"margin": 0.02, "all methods": {"on_each_member's_sign": {"agree": 2, "disagree": 0}, "on_each_pair's_order": {"agree": 1, "disagree": 0}}, "r²SCAN against r²SCAN+rVV10": {"on_each_member's_sign": {"agree": 2, "disagree": 0}, "on_each_pair's_order": {"agree": 1, "disagree": 0}, "mean_difference": -0.225, "mean_absolute_difference_as_percent_of_the_mean_size": 7.5, "mean_absolute_difference_in_changes_between_members_as_percent_of_their_mean_size": 2.1}, "PBEsol against r²SCAN+rVV10": {"on_each_member's_sign": {"agree": 2, "disagree": 0}, "on_each_pair's_order": {"agree": 1, "disagree": 0}, "mean_difference": -0.524, "mean_absolute_difference_as_percent_of_the_mean_size": 17.4, "mean_absolute_difference_in_changes_between_members_as_percent_of_their_mean_size": 12.3}, "LDA against r²SCAN+rVV10": {"on_each_member's_sign": {"agree": 2, "disagree": 0}, "on_each_pair's_order": {"agree": 1, "disagree": 0}, "mean_difference": -0.203, "mean_absolute_difference_as_percent_of_the_mean_size": 6.7, "mean_absolute_difference_in_changes_between_members_as_percent_of_their_mean_size": 1.8}, "one-shot HSE06 against r²SCAN+rVV10": {"on_each_member's_sign": {"agree": 2, "disagree": 0}, "on_each_pair's_order": {"agree": 1, "disagree": 0}, "mean_difference": -0.488, "mean_absolute_difference_as_percent_of_the_mean_size": 16.2, "mean_absolute_difference_in_changes_between_members_as_percent_of_their_mean_size": 6.1}, "HSE06 against r²SCAN+rVV10": {"on_each_member's_sign": {"agree": 2, "disagree": 0}, "on_each_pair's_order": {"agree": 1, "disagree": 0}, "mean_difference": -0.475, "mean_absolute_difference_as_percent_of_the_mean_size": 15.7, "mean_absolute_difference_in_changes_between_members_as_percent_of_their_mean_size": 5.8}}}, {"quantity": "the film's energy over the compound's usual crystal, against free NH3 and H2O at 0 K, in meV per cation", "methods_and_checks": ["Single points, in VASP unless another code is named, on r²SCAN+rVV10 structures that the learned potential PET-MAD searched, at 0 K with static nuclei. One-shot HSE06 is HSE06's energy and levels on r²SCAN+rVV10's orbitals, without self-consistency. It hasn't been checked against measurements. A search with twice the effort, from another seed, found a lower form, by over 0.02 J/m², in 3 of 34 films with an ending or moved ions that keep their phase. The largest gain was 0.09 J/m², or 8% of their mean surface energy. The records give the forms so found, but a film with no such start may have missed as much."], "members": [{"member": "1 × (O replaced by NH) on each face", "r²SCAN+rVV10": 577.3, "r²SCAN": 504.9, "PBEsol": 433.8, "LDA": 497.3, "one-shot HSE06": 426.0, "HSE06": 430.2}, {"member": "1 × (3 O replaced by 2 N) on each face", "note": "A film that we count as having left this phase is 0.06 J/m² lower in r²SCAN+rVV10. A triplet of the film was tried, and didn't converge. The bare film that its change counts from lies on another cut of the crystal, so that change includes rearranging the film from one cut to the other.", "r²SCAN+rVV10": 1140.4, "r²SCAN": 1056.3, "PBEsol": 927.8, "LDA": 1070.6, "one-shot HSE06": 954.8, "HSE06": 960.4}], "agreement": {"margin": 3.0, "all methods": {"on_each_member's_sign": {"agree": 2, "disagree": 0}, "on_each_pair's_order": {"agree": 1, "disagree": 0}}, "r²SCAN against r²SCAN+rVV10": {"on_each_member's_sign": {"agree": 2, "disagree": 0}, "on_each_pair's_order": {"agree": 1, "disagree": 0}, "mean_difference": -78.3, "mean_absolute_difference_as_percent_of_the_mean_size": 9.1, "mean_absolute_difference_in_changes_between_members_as_percent_of_their_mean_size": 2.1}, "PBEsol against r²SCAN+rVV10": {"on_each_member's_sign": {"agree": 2, "disagree": 0}, "on_each_pair's_order": {"agree": 1, "disagree": 0}, "mean_difference": -178.0, "mean_absolute_difference_as_percent_of_the_mean_size": 20.7, "mean_absolute_difference_in_changes_between_members_as_percent_of_their_mean_size": 12.3}, "LDA against r²SCAN+rVV10": {"on_each_member's_sign": {"agree": 2, "disagree": 0}, "on_each_pair's_order": {"agree": 1, "disagree": 0}, "mean_difference": -74.9, "mean_absolute_difference_as_percent_of_the_mean_size": 8.7, "mean_absolute_difference_in_changes_between_members_as_percent_of_their_mean_size": 1.8}, "one-shot HSE06 against r²SCAN+rVV10": {"on_each_member's_sign": {"agree": 2, "disagree": 0}, "on_each_pair's_order": {"agree": 1, "disagree": 0}, "mean_difference": -168.0, "mean_absolute_difference_as_percent_of_the_mean_size": 19.6, "mean_absolute_difference_in_changes_between_members_as_percent_of_their_mean_size": 6.1}, "HSE06 against r²SCAN+rVV10": {"on_each_member's_sign": {"agree": 2, "disagree": 0}, "on_each_pair's_order": {"agree": 1, "disagree": 0}, "mean_difference": -164.0, "mean_absolute_difference_as_percent_of_the_mean_size": 19.0, "mean_absolute_difference_in_changes_between_members_as_percent_of_their_mean_size": 5.8}}}]}